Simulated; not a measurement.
{"formula": "LaCu4Ga", "space_group": "Cmmm", "property": "optical response and colour of a metal", "method": {"name": "r²SCAN", "program": "dft", "known_error": "In our tests on 21 metals, its reflectance near 633 nm missed the measured one by 4 percentage points in the median, but by 19 to 28 in copper, TiN and AuAl₂, and in an earlier test by 38 in VN."}, "notes": ["The spectrum is that of independent particles, without local fields or spin–orbit coupling. The free electrons' damping isn't calculated, but taken as 0.1 eV. The transitions between bands are smeared by 0.1 eV, and their lifetimes, which would smooth peaks and dips, are left out.", "A reflectance is a flat surface's at normal incidence, and the colour is that of its mirror reflection in daylight. They and ε are means over polarisations. The film is free-standing and has that mean ε, and the sunlight is AM1.5G. The sphere is far smaller than the wavelength, and a value for a range is a mean over photon energy.", "r²SCAN puts the filled d bands of Cu too high, so any transitions from them begin too low, in a true metal by some tenths of an eV. r²SCAN misplaces the f levels of La, so the transitions from or to them are unreliable.", "The lowest plasmon is taken as the first energy at which ε₁ rises through zero with an ε₂ under 2, or under 5 if that zero is sharp. The strongest peak of energy loss can lie far higher. Over 8 eV ε₁ often grazes zero, so the plasmon can be many eV wide, and another zero could have counted. Its energy hasn't been tested against measurement."], "values": {"unscreened_plasma_energy_of_free_electrons_eV": 5.05, "least_unscreened_plasma_energy_over_polarisations_eV": 4.31, "polarisation_of_plasmon_and_onset": "along c", "lowest_plasmon_eV": 12.31, "interband_onset_eV": null, "reflectance_percent": {"450 nm": 45, "550 nm": 52, "633 nm": 68, "650 nm": 70}, "permittivity_at_633_nm": {"ε1": -10, "ε2": 9.9}, "interband_ε2": {"0.5 eV": 91, "0.75 eV": 59, "1 eV": 44, "1.25 eV": 28, "1.5 eV": 21, "2 eV": 9.0, "3 eV": 9.4, "5 eV": 7.6}, "plasmonic_quality_−ε1/ε2_at_633_nm": 1.0, "colour_CIELAB": {"L*": 79, "a*": 10, "b*": 9, "C*": 13}, "sunlight_absorbed_by_an_opaque_piece_percent": 33, "daylight_through_a_10_nm_film_percent": 42, "width_of_hyperbolic_range_eV": 0.0, "absorption_of_a_small_sphere_in_water_um2_per_um3": {"400 to 700 nm": 25, "700 to 1350 nm": 3.7}, "mean_interband_ε2_from_800_to_2500_nm": 46}, "structure": {"cell": {"a": 5.219, "b": 8.916, "c": 4.154}, "sites": [["La", "2a", 0, 0, 0], ["Cu", "4f", 0.25, 0.25, 0.5], ["Cu", "4i", 0, 0.3309, 0], ["Ga", "2c", 0.5, 0, 0.5]], "relaxed_in": "r²SCAN", "starting_structure": "a calculated one, made by putting other elements into a structure from the Materials Project or the Crystallography Open Database and relaxing it with the learned potential PET-OMat"}, "ground_state": {"method": "r²SCAN", "program": "dft", "energy_above_hull_meV_per_atom": 8, "magnetic_order": "none"}, "notes_on_the_results": {"notes": ["The free electrons' plasma energy is 5.05 eV (4.3 along a, 5.3 along b and 5.5 along c). The plasmon is given for light polarised along c, where the crystal conducts best. That polarisation's ε₁ first rises through zero at 3.53 eV, but with an ε₂ of 6.0 that is too damped to count as a plasmon. The lowest zero that is sharp, or has little loss, is the plasmon at 12.31 eV.", "Up to 8 eV, the mean ε₂ of the transitions between bands has a local peak of 9.9 at 2.7 eV. For light polarised along c, the ε₂ of the transitions between bands is already over 1 at 0.3 eV, the lowest energy that is looked at, so no onset is given. A clear window, in which it stays under 1 just above the plasmon, is looked for only where the plasmon lies under 5 eV.", "At 633 nm, depending on the polarisation, it reflects 66% along a, 72% along b and 67% along c, a contrast of 5 points by the unrounded values.", "The absorption of a small sphere of it in water has no strong, clear peak between 0.5 and 5 eV, but rises to 64 μm² per μm³ by 5 eV. The sphere's plasmon needs ε₁ near −3.5 and a small ε₂.", "From 3.53 eV to 4.75 eV, ε₁ is negative for one polarisation and positive for another. But to count as hyperbolic it has to be larger in size than ε₂ in both, and no such range is 0.05 eV wide. Within that stretch it comes nearest at 3.96 eV, where ε is 0.35 + 8.4i along a, −1.6 + 8.6i along b and 1.6 + 6.7i along c."]}, "run_times": {"this_property": ["r²SCAN single point with independent-particle optics (6 atoms, 672 k-points, 42 empty bands, k·p interpolation between the k-points): 23 min on 4 vCPUs (AMD EPYC)."]}}